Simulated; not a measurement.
{"formula": "AgCu2GaS4", "space_group": "I-42m", "property": "relaxed structure and formation energy", "method": {"name": "r²SCAN", "program": "dft", "known_error": "On compounds other than oxides and halides in our tests, it missed measured formation enthalpies by 0.06 eV per atom and volumes by 1.6% on average. Its competing phases and elements may have used any of our builds. Put on one zero, their energies agreed within 0.13 meV per atom in nine of ten, but about one magnetic run in fifty ended in another state."}, "notes": ["A learned potential took the relaxation's first steps, and DFT finished it. No distortion of lower symmetry was looked for, except any that an order of spins or orbitals brings, so the crystal may be unstable against one.", "The hull is built from a list of measured and predicted phases of these elements, in the same method. Most of those were relaxed by a learned potential and then loosely by DFT, which in a few left the potential's cell as it was.", "In our tests the cohesive energies of 22 transition metals missed by 0.4 eV per atom on average, and a compound carries its elements' errors in proportion.", "The states at the Fermi level are averaged over about 0.1 eV.", "The formation energy is relative to fcc Ag, fcc Cu, α-Ga and orthorhombic S₈.", "Our list of phases has no other structure of this formula, so none was compared."], "values": {"formation_energy_eV_per_atom": -0.422, "energy_above_hull_meV_per_atom": 42, "cohesive_energy_eV_per_atom": 3.59, "band_gap_eV": 0.0, "states_at_fermi_level_per_eV_per_atom": 0.78, "unenhanced_sommerfeld_coefficient_mJ_per_K2_per_mol_of_atoms": 1.84, "density_g_per_cm3": 4.67, "volume_Å3_per_atom": 19.24, "magnetic_order": "none", "dimensions_of_bonding": 3, "is_polar": false, "nearest_neighbours_Å": {"Cu–S": 2.27, "Ga–S": 2.28, "Ag–S": 2.48}, "neighbours": {"Ag": "4 S at 2.48 Å [AgS₄ tetrahedron]", "Cu": "4 S at 2.27 Å [CuS₄ tetrahedron, angles 106 to 117°]", "Ga": "4 S at 2.28 Å [GaS₄ tetrahedron, angles 105 to 112°]", "S": "2 Cu at 2.27 Å, 1 Ga at 2.28 Å and 1 Ag at 2.48 Å"}, "shortest_distances_of_other_pairs_Å": {"Ag–Cu": 3.76, "Cu–Ga": 3.76, "Ag–Ga": 3.86, "Cu–Cu": 3.86}, "lowest_mixture_of_other_formulas": [{"formula": "Cu2GaS3", "space_group": "Cc", "share_of_atoms": 0.75, "formation_energy_eV_per_atom": -0.585, "structure_is_from": "Alexandria"}, {"formula": "AgS2", "space_group": "Pa-3", "share_of_atoms": 0.125, "formation_energy_eV_per_atom": -0.08, "structure_is_by_analogy": true}, {"formula": "Ag2S", "space_group": "Cmcm", "share_of_atoms": 0.125, "formation_energy_eV_per_atom": -0.125, "structure_is_from": "the Materials Project"}], "energy_above_that_mixture_meV_per_atom": 42}, "structure": {"cell": {"a": 5.455, "c": 10.344}, "sites": [["Ag", "2a", 0, 0, 0], ["Cu", "4d", 0, 0.5, 0.25], ["Ga", "2b", 0, 0, 0.5], ["S", "8i", 0.2346, 0.2346, 0.3655]], "relaxed_in": "r²SCAN", "before_relaxation": {"source": "a calculated one from the Alexandria database", "space_group": "I-42m", "cell": {"a": 5.486, "c": 10.52}, "sites": [["Ag", "2a", 0, 0, 0], ["Cu", "4d", 0, 0.5, 0.25], ["Ga", "2b", 0, 0, 0.5], ["S", "8i", 0.2351, 0.2351, 0.3655]]}}, "notes_on_the_results": {"notes": ["Through its 4 S, Ag shares corners with 8 Cu and 4 Ga. Through its 4 S, Cu shares corners with 4 Ag, 4 Cu (Cu–S–Cu 116°) and 4 Ga. Through its 4 S, Ga shares corners with 4 Ag and 8 Cu.", "Weak moments appear on a coarse mesh of k-points, but not on the finest."]}, "run_times": {"relaxation_and_ground_state": ["The learned potential PET-MAD, first guess at the structure, which DFT may not use (8 atoms): 15 s on 4 vCPUs (AMD EPYC).", "r²SCAN single point, 12 runs: from 15 s (8 atoms, 75 k-points, spin-polarised) to 2.1 min (16 atoms, 100 k-points, spin-polarised, light settings) on 4 vCPUs (Intel Xeon), summing to 9.5 min.", "r²SCAN single point, 2 runs (16 atoms, 128 k-points, spin-polarised, light settings): 13 to 14 s each on 16 vCPUs (AMD EPYC).", "r²SCAN relaxation, 2 runs (8 atoms, 245 k-points, spin-polarised, 5 steps): 11 s each on 16 vCPUs (AMD EPYC).", "r²SCAN single point with band energies (8 atoms, 288 k-points, bands at 153 k-points): 71 s on 4 vCPUs (Intel Xeon).", "Together these used 57 vCPU-minutes."]}}